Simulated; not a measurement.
{"formula": "Sr3Fe3N5", "space_group": "P-1", "property": "effective masses", "method": {"name": "r²SCAN without spin–orbit coupling or phonons, as the bare bands' conductivity masses, averaged over each edge's carriers at 300 K", "program": "The DFT code and BoltzTraP2 26.3.1", "known_error": "We have no test on magnets or on bands as narrow as its electrons', whose masses depend strongly on the functional, and whose real carriers often hop as small polarons."}, "notes": ["A carrier's mass is the harmonic mean over directions.", "The distance to the next band is the least at one k-point, among the states within 0.1 eV of the edge.", "The moments are held in their order, which a real crystal may have lost at 300 K. Another order, even of nearly the same energy, can halve or double a heavy mass.", "Coordinates of k are in the reciprocal axes of the conventional cell.", "The remaining notes are on the crystal's structure and ground state.", "r²SCAN can choose the wrong magnetic order, or give one to a crystal that really has none."], "caution": "Some of these results are doubtful; see the notes after them.", "values": {"electron_mass_mₑ": 5.8, "electron_masses_by_direction_mₑ": {"at 14° from b": 3.7, "at 9° from [1−1−1]": 5.6, "at 26° from the normal to the bc plane": 14}, "electron_density_of_states_mass_mₑ": 7.3, "effective_density_of_conduction_states_at_300_K_per_cm3": 4.9e+20, "conduction_bottom_at": "near k = (0.36, −0.48, 0.36)", "distance_to_the_next_conduction_band_of_its_spin_eV": 0.05, "hole_mass_mₑ": 2.6, "hole_masses_by_direction_mₑ": {"at 20° from [1−1−1]": 1.7, "at 14° from [111]": 3.2, "at 20° from b": 3.9}, "hole_density_of_states_mass_mₑ": 2.7, "effective_density_of_valence_states_at_300_K_per_cm3": 1.1e+20, "valence_top_at": "zone-boundary point k = (0.5, 0.5, −0.5)", "distance_to_the_next_valence_band_of_its_spin_eV": 0.18}, "structure": {"cell": {"a": 5.724, "b": 7.235, "c": 8.735, "alpha": 108.83, "beta": 104.74, "gamma": 94.99}, "sites": [["Sr", "2i", 0.1593, 0.179, 0.2074], ["Sr", "2i", 0.1667, 0.3665, 0.8774], ["Sr", "2i", 0.3041, 0.9153, 0.6092], ["Fe", "2i", 0.1887, 0.4586, 0.575], ["Fe", "2i", 0.4077, 0.6237, 0.2972], ["Fe", "2i", 0.411, 0.8269, 0.9779], ["N", "2i", 0.1273, 0.5598, 0.3819], ["N", "2i", 0.2584, 0.0301, 0.9119], ["N", "2i", 0.3042, 0.2124, 0.521], ["N", "2i", 0.2997, 0.7251, 0.1246], ["N", "2i", 0.4342, 0.6136, 0.7778]], "relaxed_in": "r²SCAN", "starting_structure": "a calculated one from the Materials Project"}, "ground_state": {"method": "r²SCAN", "program": "dft", "energy_above_hull_meV_per_atom": 0, "magnetic_order": "antiferromagnetic"}, "notes_on_the_results": {"notes": ["The conduction band comes within 0.02 eV of its bottom at the zone-boundary point k = (0.5, 0.5, −0.5) too.", "The gap of these bands, 0.89 eV, is well under HSE06's, 2.11, but HSE06 can overstate the gaps of such compounds, so either may be the nearer.", "The remaining notes are on the crystal's structure and ground state.", "Without a U, the gap in r²SCAN of a compound with moments on an open d shell can be several times too narrow."]}, "run_times": {"this_property": ["r²SCAN single point with band energies, 5 runs (22 atoms, 140 k-points, spin-polarised): from 50 s (bands at 1 k-point) to 2.6 min (bands at 320 k-points) on 16 vCPUs (AMD EPYC), summing to 9.5 min.", "BoltzTraP2, band interpolation and Boltzmann transport (22 atoms, 14 bands, 342 irreducible k-points): 5 s on 4 vCPUs (Intel Xeon).", "Together these used 2.5 vCPU-hours."]}}